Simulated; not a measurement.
{"formula": "BaY2S4", "space_group": "Cmcm", "property": "large polarons", "method": {"name": "r²SCAN+rVV10, by Fröhlich's model and Feynman's solution of it, from the band masses, the Born charges and the vibrations at Γ, with the response to a field in r²SCAN", "program": "dft", "known_error": "In our tests on six simple semiconductors and halides, the electrons' coupling lay within 20% of the value that follows from measurements in five (listed by Devreese, arXiv:cond-mat/0004497) and was half of it in CuCl (whose measured phonon we took from memory), and holes, edges of d or f bands and compounds of Pb, Bi or Po weren't tested."}, "notes": ["Masses are in electron masses, at the polar phonons' energy from each band edge, and α is the Fröhlich coupling. The model leaves out short-range forces, which can trap a carrier whatever its α.", "Here k is in the reciprocal vectors of the cell that is given.", "The remaining notes are on the crystal's structure and ground state.", "The gap in r²SCAN+rVV10 is typically 20 to 30% too narrow, by our tests."], "caution": "The crystal's structure or ground state is in some doubt; see the notes after the results.", "structure": {"cell": {"a": 4.026, "b": 13.143, "c": 13.567}, "sites": [["Ba", "4c", 0, 0.1108, 0.25], ["Y", "8f", 0, 0.3653, 0.0671], ["S", "4a", 0, 0, 0], ["S", "4c", 0, 0.4358, 0.25], ["S", "8f", 0, 0.2671, 0.6107]], "relaxed_in": "r²SCAN+rVV10", "starting_structure": "a calculated one from the Alexandria database"}, "values": {"electron_frohlich_coupling": 1.71, "electron_polaron_binding_meV": 61, "electron_polaron_mass_m_e": 0.71, "hole_frohlich_coupling": 2.26, "hole_polaron_binding_meV": 82, "hole_polaron_mass_m_e": 2.0, "mean_longitudinal_polar_phonon_meV": 35}, "ground_state": {"method": "r²SCAN+rVV10", "program": "dft", "energy_above_hull_meV_per_atom": 29, "magnetic_order": "none"}, "notes_on_the_results": {"notes": ["ε∞ is 5.55 and ε₀ is 15.2, and 1/ε∞ − 1/ε₀, as a mean over directions, is 0.114. The longitudinal polar modes that screen most lie between 25 and 44 meV.", "Electrons, at the zone-boundary point k = (0, 1, 0): the conductivity mass is 0.50, and α uses ⟨√m⟩² = 0.54. Summed over the polar modes, α is 1.71, and with a mean phonon of 35 meV the length √(ħ/2mω) is 14.3 Å. The polaron is bound by 60.7 meV, and its mass is 0.71. By direction and band, the masses run from about 0.29 to 1.1 or more, so one mass stands for them only roughly.", "Holes, at Γ: the conductivity mass is 1.2, and α uses ⟨√m⟩² = 0.96, over 2 bands. Summed over the polar modes, α is 2.26, and with a mean phonon of 35 meV the length √(ħ/2mω) is 10.6 Å. The polaron is bound by 81.8 meV, and its mass is 2.0. The bands' mixing, which is left out, would make the polaron heavier. By direction and band, the masses run from about 0.33 to 2.0 or more, so one mass stands for them only roughly.", "Each band within 0.12 eV of an edge is calculated out to 0.4 Å⁻¹ from it, and interpolated smoothly between the calculated directions. The conductivity mass is from the carriers' mean squared speed in those bands, by Boltzmann's weights. Their kT is set to two fifths of the phonons' energy, so that a parabolic band's current would be carried at that energy.", "For the coupling and the range of masses, a band is taken as a parabola in each direction, which understates α and the polaron's mass where it flattens further out. Where it doesn't reach the phonons' energy, the parabola is fitted where it comes nearest to that, and is rough. In the coupling, a split-off band counts by its Boltzmann factor at 300 K, or is left out if it's over 0.04 eV away and flat in some direction. A polaron's mass is the conductivity mass times the factor that Feynman's whole solution gives for the ellipsoid that best fits its band.", "The remaining notes are on the crystal's structure and ground state.", "The crystal lies 29 meV per atom above another structure of this formula, one from the Materials Project in space group Pnma."]}, "run_times": {"this_property": ["r²SCAN+rVV10 finite-difference Γ-point phonons with their ground state (14 atoms, 48 k-points): 98 s on 16 vCPUs (Intel Xeon).", "r²SCAN DFPT permittivity and Born charges with their ground state (14 atoms, 48 k-points, further k-points of its own for the field's response): 45 s on 16 vCPUs (Intel Xeon).", "r²SCAN+rVV10 single point with band energies, 2 runs (14 atoms, 24 k-points, bands at 56 k-points): 10 to 21 s each on 16 vCPUs (Intel Xeon).", "Together these used 46 vCPU-minutes."]}}